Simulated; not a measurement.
{"formula": "GaAl2Sb3", "space_group": "Cc", "property": "point defect", "of": {"defect": "Sb on Ga's site"}, "method": {"name": "r²SCAN+rVV10 supercell at one k-point, searched from several starting structures in PBEsol, corrected for its size, and set against HSE06's band edges", "program": "VASP 6.6.1, with our DFT code for the band edges and the permittivity, and pydefect 0.10.1 for the correction", "known_error": "This sort of defect wasn't checked systematically, but donors' levels deeper than 0.1 eV were 0.4 eV from measured ones on average, and anion vacancies' 0.6 eV; formation energies were 0.5 eV off for Schottky and Frenkel pairs, nearly all in halides, and a like calculation of neutral oxygen vacancies was 0.8 eV off."}, "notes": ["Charges from +2 to 0 were calculated, in a supercell of 48 atoms whose images lie 11.5 Å apart. There, at one mean-value k-point, away from Γ, VASP relaxed eight defect structures with PBEsol, and then, with r²SCAN+rVV10, the best at each charge that the defect held. A relaxation stops, often at its first step in the second functional, once it is predicted to gain under 4 meV more in the first or 8 meV in the second, and that gain is counted. One that runs out of steps may have up to 50 meV left. The size correction (after Kumagai and Oba) uses a static permittivity of 12.7 to 12.8 by axis.", "Only the nearest neighbours are listed, so longer bonds may be left out.", "The remaining notes are on the crystal's structure and ground state.", "The gap in r²SCAN+rVV10 is typically 20 to 30% too narrow, by our tests.", "With spin–orbit coupling a gap in r²SCAN+rVV10 is usually too narrow, so it needn't be nearer the real one than the gap without."], "caution": "Some of these results are doubtful; see the notes after them.", "values": {"host_band_gap_eV": 1.58, "stable_charges": [2, 1, 0], "further_charges_may_be_stable": true, "transition_levels": [{"charges": "+2/+1", "above_valence_band_eV": 0.43, "below_conduction_band_eV": 1.15}, {"charges": "+1/0", "above_valence_band_eV": 0.79, "below_conduction_band_eV": 0.79}], "formation_energy_with_fermi_level_at_valence_band_top_eV": {"+2": 0.53, "+1": 0.96, "0": 1.76}, "formation_energy_with_fermi_level_in_mid_gap_eV": 1.76, "growth_for_these_energies": {"favours_the_defect": "most", "chemical_potentials_from_elements_at_0_K_eV": {"Sb": 0.0, "Ga": -0.41}, "in_equilibrium_with": ["elemental Sb", "solid AlSb from the Materials Project"]}, "opposite_growth": {"chemical_potentials_from_elements_at_0_K_eV": {"Sb": -0.41, "Ga": 0.0}, "in_equilibrium_with": ["elemental Ga", "solid AlSb from the Materials Project"], "adds_to_formation_energy_eV": 0.83}, "unpaired_electrons": {"+2": 0, "+1": 1, "0": 0}, "capture_of_a_carrier": {"charge_before": 0, "captures": "hole", "zero_phonon_line_eV": 0.79, "relaxation_energy_eV": 0.1, "mean_phonon_energy_meV": 22, "huang_rhys_factor": 4.6, "classical_barrier_to_nonradiative_capture_eV": 1.19, "emission_peak_if_radiative_eV": 0.69, "emission_width_at_300_K_eV": 0.17}}, "structure": {"cell": {"a": 7.518, "b": 13.024, "c": 7.519, "beta": 109.38}, "sites": [["Ga", "4a", 0, 0.0828, 0], ["Al", "4a", -0.0003, 0.2496, 0.5], ["Al", "4a", 0.0005, 0.4165, 1.0003], ["Sb", "4a", 0.1244, 0.0826, 0.3736], ["Sb", "4a", 0.1244, 0.2489, 0.8752], ["Sb", "4a", 0.1266, 0.4166, 0.3756]], "relaxed_in": "r²SCAN+rVV10", "starting_structure": "a calculated one from the Alexandria database"}, "ground_state": {"method": "r²SCAN+rVV10", "program": "our DFT code", "energy_above_hull_meV_per_atom": 3, "magnetic_order": "none"}, "notes_on_the_results": {"notes": ["Aligned by the mean electrostatic potential, HSE06's valence-band top lies 0.18 eV below r²SCAN+rVV10's, and its conduction-band bottom 0.15 eV above r²SCAN+rVV10's, whose gap is 1.25 eV with the supercell's settings. These values leave out spin–orbit coupling, which narrows the ground state's gap by 0.21 eV. Unless it is said below, a deep level stays put while those edges move, so its depth changes by that edge's shift.", "At a charge of +2, it has 4 Sb at 2.84 Å, where Ga had 4 Sb at 2.65 Å. At a charge of +1, with one unpaired electron and 80% of the atoms' spin on five Sb, it has 4 Sb at 2.88 to 2.91 Å, where Ga had 4 Sb at 2.65 Å. At a charge of 0, it has 4 Sb at 2.90 to 2.98 Å, where Ga had 4 Sb at 2.65 Å.", "These energies put the crystal 3 meV per atom above its competing phases of other formulas, which is within the functional's error, so it is taken as level with them, which narrows the chemical potentials' range or fixes them.", "At a charge of 0 the defect can capture a hole from the valence-band top, which frees 0.79 eV. The atoms then move, by 3.0 amu^½ Å in mass-weighted distance, and give 0.10 eV to phonons, so the emission peaks at 0.69 eV. By the forces that set off that motion, the phonons' mean energy is 22 meV, and so the Huang–Rhys factor is 4.6. That makes the band 0.11 eV wide at half its height in the cold, and 0.17 eV at 300 K. The two states' parabolas cross 1.2 eV up, which is the classical barrier to capture without light. Any error in HSE06's gap passes into these energies. Stiff modes rule the phonons' mean energy, so the Huang–Rhys factor is a lower bound. In our tests in GaN, this method's emission peaks were 0.15 to 0.9 eV too low.", "No run was made at a negative charge, since the search stops where PBEsol shows no level of the defect's own for more electrons, so such a state isn't ruled out."]}, "run_times": {"this_property": ["Our DFT code, r²SCAN single point, 2 runs (12 atoms): 10 s (3×3×3 k-mesh) and 43 s (5×5×5 k-mesh) on 4 vCPUs.", "Our DFT code, r²SCAN single point with band energies (12 atoms, 3×3×3 k-mesh, bands at 76 k-points): 12 s on 16 vCPUs (Intel Xeon).", "Our DFT code, r²SCAN single point with band energies, 4 runs (12 atoms): from 11 s (3×3×3 k-mesh, bands at 9 k-points) to 20 s (4×4×4 k-mesh, bands at 4 k-points) on 4 vCPUs (AMD EPYC), summing to 67 s.", "Our DFT code, HSE06 single point with band energies (12 atoms, 36 k-points, bands at 2 k-points): 2.2 min on 16 vCPUs (AMD EPYC).", "Our DFT code, r²SCAN DFPT Γ-point phonons, permittivity and Born charges with their ground state (12 atoms, 4×4×4 k-mesh, 6×6×6 k-mesh for the density and further k-points of its own for the field's response): 4.3 min on 16 vCPUs (AMD EPYC).", "pydefect, finite-size charge corrections, 8 runs: 2 s each on 4 vCPUs (Intel Xeon), summing to 16 s.", "Its runs, timed or not, include those on the perfect crystal, and any on an element, but not those behind its hull of competing phases."]}}